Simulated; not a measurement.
{"conductor": "RuAl (CsCl type)", "fault": "Ru-rich antiphase boundary on (1 0 0), with the vector 1/2[1 -1 1]", "series": ["Planar faults in RuAl (CsCl type)", "The transition-metal-rich antiphase boundary on (1 0 0), with the vector 1/2[1 -1 1], in CsCl type conductors"], "method_of_the_energies": "Plane-wave PAW DFT in our DFT code, at 0 K, without vibrations or spin–orbit coupling. The periodic cell has 26 atoms, and two faults about 20 Å apart, which an inversion makes alike. r²SCAN relaxed its atoms (to 0.015 eV/Å, on a coarser mesh, and without the program's test for saddles) and its third vector. The energies are single points on a mesh of 1,344 k-points in the whole zone, in 2 layers along the normal, with a Gaussian smearing of 0.15 eV extrapolated to none, and with the search for lower electronic states on. Those in PBEsol and RPBE are on r²SCAN's structures, scaled evenly to each method's own bulk volume. The plane waves fade out smoothly around 450 eV in r²SCAN, 450 eV in PBEsol and 450 eV in RPBE. The fault's energy is the excess over the perfect crystal, on the same k-points in the plane, so that much of their error cancels. This fault is off the crystal's composition, so its energy depends on the chemical potential of Al. It's given at that of elemental Al, the highest possible, at which the compound needn't be stable. It falls by 1.79 J/m² for each eV by which that potential is lower.", "method_of_the_resistance": "Landauer transmission at zero bias between two semi-infinite perfect crystals, from plane-wave PAW DFT in our DFT code, in r²SCAN, PBEsol and LAK (the meta-GGA of Lebeda, Aschebrock and Kümmel), all on one structure. The junction's potential comes from a slab of 34 atoms, with about 15 Å or more of each crystal, k-points that span 38 Å or more, a Gaussian smearing of 0.1 eV and no search for lower electronic states. The program then solved that slab again with Fermi–Dirac occupations at 300 K, on k-points that it chose for an error of 2% in the resistance (676 inequivalent ones in r²SCAN, where the table of runs counts the first run's). Each crystal's potential comes from a bulk run of its own. The plane waves fade out smoothly around 450 eV in r²SCAN, 360 eV in PBEsol and 570 eV in LAK. The conductance per area, G, is averaged over the electrons' energies at 300 K, with the atoms at rest, and is summed over 1,120 inequivalent k-points in r²SCAN, which the program refined. With G₁ and G₂ the perfect crystals' ballistic conductances, the specific resistance is 1/G − (1/G₁ + 1/G₂)/2, a formula that takes the arriving electrons' directions to be randomised. 1 fΩ m² is 10⁻¹⁵ Ω m². The junction is one fault of the periodic cell, cut midway to the next on each side, and not relaxed again.", "structure_found_by": "The crystal above a plane was moved by the vector, which has a part along the normal, so that atomic layers are missing or doubled there. The plane's place was chosen to leave it Ru-rich. r²SCAN relaxed that from a shaken start, in its smallest repeat. So it's the sharp fault, with no search for a wider or rebuilt one.", "tests": "For four faults in Cu, Ru and NiAl, a cell about 1.5 times as long, on finer meshes, changed the energy by under 1% and the resistance by under 3%. On 15 ordered grain boundaries in 11 conductors, 25 Å of each crystal in the slab changed the resistance by at most 0.5%. As a second code, SIESTA with TBtrans repeated 21 of our smaller general boundaries and faults in PBEsol, on the same structures and by the same formula. Of those, 9 had guests, and all were drawn at random. Our DFT code's whole resistance differed from SIESTA's by a median 0.9%, and by at most 19%.", "lab_check": "We found no usable measurement of the resistance of a boundary or fault in such a compound. On elemental metals' clean boundaries this method missed its lab check, as in earlier studies, since real polycrystals resisted up to several times as much. These energies haven't been compared with measurements.", "geometry": {"r²SCAN_lattice_constants_A": [2.983, 2.983, 2.983], "further_slide_as_it_relaxed_A": 0.0, "Al_atoms_beyond_the_formula's_per_nm2": -11.2}, "energy_at_the_chemical_potential_of_elemental_Al_J_m2": {"r²SCAN": 2.899, "PBEsol": 2.674, "RPBE": 2.577}, "resistance": {"r²SCAN": {"specific_resistance_fOhm_m2": 3.71, "conductance_per_fOhm_m2": 0.2226, "perfect_crystal's_ballistic_conductance_per_fOhm_m2": 1.27, "percent_of_channels_reflected": 82.5, "program's_estimate_of_the_k_sum's_error_in_the_conductance_percent": 1.7}, "PBEsol": {"specific_resistance_fOhm_m2": 3.54, "conductance_per_fOhm_m2": 0.2314, "perfect_crystal's_ballistic_conductance_per_fOhm_m2": 1.28, "percent_of_channels_reflected": 81.9, "program's_estimate_of_the_k_sum's_error_in_the_conductance_percent": 1.6}, "LAK": {"specific_resistance_fOhm_m2": 3.93, "conductance_per_fOhm_m2": 0.2115, "perfect_crystal's_ballistic_conductance_per_fOhm_m2": 1.26, "percent_of_channels_reflected": 83.2, "program's_estimate_of_the_k_sum's_error_in_the_conductance_percent": 1.6}}, "its_range_across_methods_as_percent_of_their_mean": 10.6, "resistivity_that_one_such_fault_across_a_line_every_10_nm_would_add_uOhm_cm": {"r²SCAN": 37.1, "PBEsol": 35.4, "LAK": 39.3}, "copper_by_the_same_methods": {"of": "the mean of six asymmetric high-angle grain boundaries", "specific_resistance_fOhm_m2": {"r²SCAN": 0.185, "PBEsol": 0.184, "LAK": 0.19}, "this_one's_over_that": {"r²SCAN": 20, "PBEsol": 19, "LAK": 21}}, "the_fault": {"about": "In r²SCAN, against the perfect crystal with as many atoms, so that the excess volume and the changes in pairs include the change of composition. An atom is disturbed if its dozen or so nearest neighbours lie, as a root mean square, over 0.26 Å from their places on either side, where one of the wrong element counts as missing.", "repeat's_area_A2": 8.9, "excess_volume_A3_per_A2": 0.14, "disturbed_atoms_per_nm2": 45.0, "thickness_of_their_layer_A": 4.8, "change_in_pairs_within_2.78_A_per_nm2": {"Al–Al": 0.0, "Al–Ru": -45.0, "Ru–Ru": 45.0}, "shortest_distances_A": {"Al–Al": {"here": 2.91, "in_the_bulk": 2.98}, "Al–Ru": {"here": 2.53, "in_the_bulk": 2.58}, "Ru–Ru": {"here": 2.62, "in_the_bulk": 2.98}}, "roomiest_hole's_distance_to_its_atoms_A": {"here": 1.71, "in_the_bulk": 1.67}}, "structure": {"repeat_in_the_plane_A": [[2.983, 0.0, 0.0], [0.0, 2.983, 0.0]], "lower_crystal": {"fills_the_heights_below_A": -0.746, "vectors_A": [[-2.983, 0.0, 0.0], [0.0, -2.983, 0.0], [0.0, 0.0, 2.983]], "atoms_A": [["Ru", 0.0, 0.0, 0.0], ["Al", -1.491, -1.491, 1.492]]}, "atoms_between_A": [["Ru", 0.0, 0.0, 0.0], ["Al", 1.492, 1.491, 1.497], ["Ru", 0.0, 0.0, 2.992], ["Al", 1.492, 1.491, 4.466], ["Ru", 0.0, 0.0, 5.972], ["Al", 1.492, 1.491, 7.371], ["Ru", 0.0, 0.0, 8.983], ["Ru", 1.492, 1.491, 10.543], ["Al", 0.0, 0.0, 12.155], ["Ru", 1.491, 1.491, 13.554], ["Al", -0.001, 0.0, 15.06], ["Ru", 1.491, 1.491, 16.534], ["Al", -0.001, 0.0, 18.029], ["Ru", 1.491, 1.491, 19.525]], "upper_crystal": {"fills_the_heights_above_A": 20.271, "vectors_A": [[-2.983, 0.0, 0.0], [0.0, -2.983, 0.0], [0.0, 0.0, 2.983]], "atoms_A": [["Ru", 1.491, 1.491, 19.525], ["Al", -0.001, -0.001, 21.017]]}}, "run_times": ["r²SCAN relaxation of the bulk, in our DFT code, 2 runs (1 to 2 atoms): 5 to 8 s each on 16 vCPUs (AMD EPYC).", "r²SCAN relaxation of the faulted cell, in our DFT code (26 atoms): 8 s on one H200.", "r²SCAN single points of the grains' perfect crystals, in our DFT code, 2 runs (2 atoms): 6 to 13 s each on one H200.", "r²SCAN single point of the bicrystal, in our DFT code (26 atoms): 24 s on one H200.", "PBEsol relaxation of the bulk, in our DFT code, 2 runs (1 to 2 atoms): 5 to 6 s each on 16 vCPUs (AMD EPYC).", "PBEsol single point of the bicrystal, in our DFT code (26 atoms): 17 s on one H200.", "PBEsol single points of the grains' perfect crystals, in our DFT code (2 atoms): 14 s on one H200.", "RPBE relaxation of the bulk, in our DFT code, 2 runs (1 to 2 atoms): 6 s each on 16 vCPUs (AMD EPYC).", "RPBE single point of the bicrystal, in our DFT code (26 atoms): 17 s on one H200.", "RPBE single points of the grains' perfect crystals, in our DFT code (2 atoms): 16 s on one H100.", "r²SCAN single point of elemental Al, in our DFT code (1 atoms): 7 s on one H200.", "PBEsol single point of elemental Al, in our DFT code (1 atoms): 6 s on 16 vCPUs (AMD EPYC).", "RPBE single point of elemental Al, in our DFT code (1 atoms): 6 s on 16 vCPUs (AMD EPYC).", "r²SCAN transmission in our DFT code (34 atoms): 39 s on one H200.", "PBEsol transmission in our DFT code (34 atoms): 36 s on one H200.", "LAK transmission in our DFT code (34 atoms): 55 s on one H200."]}